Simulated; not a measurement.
{"title": "PH₂C(CH₃)₃(g) → PHC(CH₃)₃* + H*, at the two atoms of one dimer (bare Si and bare Si) on otherwise Cl-covered Si(001)-2×1", "sort": "dissociative adsorption", "process": "epitaxy on Si from the vapour, or its doping, pretreatment or contamination", "equation": "PH₂C(CH₃)₃(g) → PHC(CH₃)₃* + H*", "surface": "Cl-covered Si(001)-2×1: rows of dimers, eight to a cell. Each dangling bond bears Cl, except at the reacting site. The site is the two atoms of one dimer (Si and Si), which are bare. What it costs to uncover a site isn't counted. In the equation, * marks a group on the surface.", "molecules": ["tert-butylphosphine"], "series": [{"series": "dissociative adsorption, as the reaction changes (crystal: Si; face: (001)-2×1; cover of the other sites: Cl; at the two atoms of one dimer (bare Si and bare Si))", "what_changes": "the reaction", "here": "PH₂C(CH₃)₃(g) → PHC(CH₃)₃* + H*"}, {"series": "dissociative adsorption, as the cover of the other sites changes (reaction: PH₂C(CH₃)₃(g) → PHC(CH₃)₃* + H*; crystal: Si; face: (001)-2×1; at the two atoms of one dimer (bare Si and bare Si))", "what_changes": "the cover of the other sites", "here": "Cl"}], "method": {"slab": "The slab has 7 atomic layers, and was built at the bulk's r²SCAN+rVV10 lattice constants. Its lowest two layers are held, as is the underside's ending of H. The top's reconstruction and cover were chosen, and weren't tested against others. For this record DFT relaxed all but the 64 held atoms of the slab's 158 (Si₁₁₂H₃₂Cl₁₄), in a periodic cell of 15.37 by 15.37 Å at 90° (2.36 nm²) that is 27.5 Å high.", "dft": "Plane-wave PAW DFT in our DFT code, with a cutoff of 510 eV (around which the plane waves fade out), the single k-point (0.25, 0.25), Gaussian smearing of 0.02 eV and a dipole correction. Each gas is one molecule in a box, at the same cutoff. Structures were converged on r²SCAN+rVV10's own forces, to 0.03 eV/Å unless a doubt says otherwise, by our optimiser, in which a learned potential only chooses the next point. Each energy is then a single point with a search for lower electronic states, magnetic ones included. The values in HSE06-D3(BJ), rev-vdW-DF2 and RPBE are such single points on r²SCAN+rVV10's structures, and not those methods' own minima or saddles. RPBE has no dispersion term, so can put a state that dispersion binds, as it does a large adsorbed molecule, far too high.", "search": "Paths were searched with the potential PET-MAD (PET-MAD-S 1.6, learned from r²SCAN without spin), with D3(BJ) added. From 2 choices of reacting atoms it relaxed 112 poses with the bonds half made, tried to climb from 16 of them to saddles, and drove the bonds from 10 other starts, and found 24 paths, repeats included. 4 of the lowest paths were then tried in DFT. The record gives one that runs downhill from the gas if there is one, and otherwise the lowest, preferring those without side reactions. Each saddle has a negative curvature in DFT, and was followed down on both sides. A lower path, or another reaction altogether, may exist. Any barrier between the gas and the path's start wasn't searched for in DFT.", "clusters": "A value “on a cluster” is the slab's in HSE06-D3(BJ), plus the named method's less HSE06-D3(BJ)'s on C4H23PSi9, which is cut from each structure around the reacting atoms, with H on its 12 cut bonds. A gas is its own cluster. Those runs are our DFT code's, all-electron and scalar-relativistic, with the functionals in x2c-TZVPPall with added diffuse functions, and with no counterpoise correction. Whatever the cluster leaves out, such as most of a molecule's binding by dispersion, stays the hybrid's. As a test of the cut, the change from r²SCAN+rVV10 to HSE06-D3(BJ) in the barrier differs by 0.04 eV between cluster and slab, or 5% of that value.", "zero_point_terms": "They are harmonic, from the vibrations of 10 atoms at and around the reacting bonds, with all the others held. Each is for r²SCAN+rVV10's own states, and needn't suit a method whose value is between others. None is given for a value whose free molecule isn't wholly among those atoms.", "warnings": "The optimiser's points go through the program's interface for dynamics, which can warn of a trajectory's energy whenever the search jumps to an unrelated structure. A real change of electronic state at a given structure shows against its single point, and is then listed as a doubt."}, "known_errors": ["This sort of step missed our check against measurements. Against 3 measured activation energies of hydrides' and HCl's sticking on Si(001) and Ge(001), with zero-point terms added and the lowest of our mechanisms for each, r²SCAN+rVV10 was off by 0.33 eV on average (98% of their mean size), and too low in each. On the same structures the error was 0.26 eV (77%) in HSE06-D3(BJ), 0.21 eV (62%) in rev-vdW-DF2, 0.19 eV (57%) in RPBE. An apparent activation energy of sticking is only a rough measure of the saddle's energy from the gas.", "In 94 random steps of this kind, a second search with two to four times the tries found a path more than 0.1 eV lower, or one with no barrier, in 6, where barriers averaged 1.0 eV. Six slower ones hadn't ended, and neither search can find a mechanism that wasn't among its routes.", "On our structures, mostly of non-metals, VASP's single points repeated 133 of r²SCAN+rVV10's barriers to 0.008 eV on average (1% of their mean size), and 159 reaction energies to 0.012 eV (1%). A finer k-mesh moved such values by under 0.01 eV on average (under 1%), and by 0.17 eV at most.", "Energies are electronic ones, extrapolated to no smearing, with no zero-point, thermal or entropy terms and no spin–orbit coupling. They hold for this slab and coverage, and the slab's size wasn't varied for this case."], "reacting_bonds": {"site_and_mechanism": "PHC(CH₃)₃ goes to a surface Si atom and H to the other", "bonds_to_form": ["P159–Si11", "H173–Si12"], "bonds_to_break": ["P159–H173"]}, "outcome": "One saddle was found on the path.", "values": [{"quantity": "barrier", "definition": "The energy of the saddle less that of the adsorbed complex. The path itself starts 0.30 eV above the latter, and no barrier between those two was calculated.", "eV": {"r²SCAN+rVV10": 0.89, "HSE06-D3(BJ)": 1.03, "rev-vdW-DF2": 0.9, "RPBE": 0.82, "ωB97M-V on a cluster": 1.28}, "agreement": "The slab's 3 methods with dispersion span 0.14 eV, or 16% of r²SCAN+rVV10's value.", "zero_point_term_to_add_eV": {"r²SCAN+rVV10": -0.1}}, {"quantity": "saddle's energy from the gas", "definition": "The energy of the saddle less that of the reactants apart. It's negative where the saddle lies below the gas's level.", "eV": {"r²SCAN+rVV10": -1.17, "HSE06-D3(BJ)": -1.24, "rev-vdW-DF2": -1.02, "RPBE": -0.07, "ωB97M-V on a cluster": -0.82}, "agreement": "The slab's 3 methods with dispersion agree on the sign, and span 0.22 eV, or 19% of r²SCAN+rVV10's value. RPBE, without dispersion, has the same sign as r²SCAN+rVV10."}, {"quantity": "reverse barrier", "definition": "The energy of the saddle less that of the path's end.", "eV": {"r²SCAN+rVV10": 1.23, "HSE06-D3(BJ)": 1.22, "rev-vdW-DF2": 1.13, "RPBE": 1.0, "ωB97M-V on a cluster": 1.58}, "agreement": "The slab's 3 methods with dispersion span 0.10 eV, or 8% of r²SCAN+rVV10's value.", "zero_point_term_to_add_eV": {"r²SCAN+rVV10": -0.06}}, {"quantity": "adsorption energy", "definition": "The energy of the adsorbed complex less that of the reactants apart. It's negative where the gas binds. In that state Si11–P159 formed already, though none of the step's bonds has parted. Only places near the reacting sites were searched.", "eV": {"r²SCAN+rVV10": -2.06, "HSE06-D3(BJ)": -2.27, "rev-vdW-DF2": -1.91, "RPBE": -0.9, "ωB97M-V on a cluster": -2.1}, "agreement": "The slab's 3 methods with dispersion agree on the sign, and span 0.36 eV, or 17% of r²SCAN+rVV10's value. RPBE, without dispersion, has the same sign as r²SCAN+rVV10."}, {"quantity": "reaction energy", "definition": "The energy of the path's end less that of the reactants apart. It's negative where the step releases energy. The product is the minimum in which this path ends, and may not be the lowest.", "eV": {"r²SCAN+rVV10": -2.4, "HSE06-D3(BJ)": -2.45, "rev-vdW-DF2": -2.15, "RPBE": -1.07, "ωB97M-V on a cluster": -2.4}, "agreement": "The slab's 3 methods with dispersion agree on the sign, and span 0.30 eV, or 13% of r²SCAN+rVV10's value. RPBE, without dispersion, has the same sign as r²SCAN+rVV10."}, {"quantity": "reaction energy to the lowest product found", "definition": "The same equation's energy, to the lowest product of a separate search over sites and conformers, which a learned potential proposed and DFT relaxed. No path to that product was calculated. This case's series take this value. Its route or site, before it relaxed: PHC(CH₃)₃ goes to a surface Si atom and H to the other. In it Si11 is bonded to P159, Si27, Si23 and Si12; Si12 is bonded to H173, Si28, Si24 and Si11; P159 is bonded to H174, C160 and Si11; H173 is bonded to Si12.", "eV": {"r²SCAN+rVV10": -2.61, "HSE06-D3(BJ)": -2.71, "rev-vdW-DF2": -2.39, "RPBE": -1.36}, "agreement": "The slab's 3 methods with dispersion agree on the sign, and span 0.32 eV, or 12% of r²SCAN+rVV10's value. RPBE, without dispersion, has the same sign as r²SCAN+rVV10."}], "rate_constants": {"about": "log₁₀ of rates in s⁻¹ over one saddle at one site, by harmonic transition-state theory. Each takes its method's energies, and r²SCAN+rVV10's quantum vibrations of the atoms that the zero-point terms cover, with those under 50 cm⁻¹ raised to that. The spread is that of the methods with dispersion. It isn't the whole error, since tunnelling, other paths, anharmonic motion and the other atoms' entropy are left out. None is given where a barrier is too low for the theory, or from a molecule that the method binds by under 3kT. They haven't been checked against measurements, and aren't rates of growth or etching.", "tables": [{"of": "From the adsorbed complex over the saddle. The molecule can desorb instead, so this doesn't rank gases by how readily they react.", "rates": [{"celsius": 400, "log10_per_second": {"r²SCAN+rVV10": 7.0, "HSE06-D3(BJ)": 5.9, "rev-vdW-DF2": 6.9, "RPBE": 7.5, "ωB97M-V on a cluster": 4.0}, "spread_in_decades": 3.0}, {"celsius": 600, "log10_per_second": {"r²SCAN+rVV10": 8.4, "HSE06-D3(BJ)": 7.5, "rev-vdW-DF2": 8.3, "RPBE": 8.7, "ωB97M-V on a cluster": 6.1}, "spread_in_decades": 2.3}, {"celsius": 800, "log10_per_second": {"r²SCAN+rVV10": 9.3, "HSE06-D3(BJ)": 8.6, "rev-vdW-DF2": 9.2, "RPBE": 9.6, "ωB97M-V on a cluster": 7.4}, "spread_in_decades": 1.9}, {"celsius": 1000, "log10_per_second": {"r²SCAN+rVV10": 9.9, "HSE06-D3(BJ)": 9.3, "rev-vdW-DF2": 9.8, "RPBE": 10.1, "ωB97M-V on a cluster": 8.3}, "spread_in_decades": 1.6}]}, {"of": "Backwards from the path's end over the saddle.", "rates": [{"celsius": 400, "log10_per_second": {"r²SCAN+rVV10": 4.2, "HSE06-D3(BJ)": 4.3, "rev-vdW-DF2": 4.9, "RPBE": 5.9, "ωB97M-V on a cluster": 1.6}, "spread_in_decades": 3.3}, {"celsius": 600, "log10_per_second": {"r²SCAN+rVV10": 6.2, "HSE06-D3(BJ)": 6.3, "rev-vdW-DF2": 6.8, "RPBE": 7.6, "ωB97M-V on a cluster": 4.2}, "spread_in_decades": 2.6}, {"celsius": 800, "log10_per_second": {"r²SCAN+rVV10": 7.5, "HSE06-D3(BJ)": 7.6, "rev-vdW-DF2": 8.0, "RPBE": 8.6, "ωB97M-V on a cluster": 5.9}, "spread_in_decades": 2.1}, {"celsius": 1000, "log10_per_second": {"r²SCAN+rVV10": 8.4, "HSE06-D3(BJ)": 8.5, "rev-vdW-DF2": 8.8, "RPBE": 9.3, "ωB97M-V on a cluster": 7.0}, "spread_in_decades": 1.8}]}]}, "notes": ["HSE06-D3(BJ)'s values, and those on a cluster that build on them, are less sure, since the program warned of the surface before the step and the saddle (dispersion reference change)."], "states": {"about": "All of these are r²SCAN+rVV10's, unless a key names another method. An atom's number is its place in the cell, and a bonded neighbour is any atom within about 1.3 times the sum of the covalent radii, which at a saddle can be a mere contact. Energies count from the surface before the step, with any arriving gas far away. An imaginary wavenumber is from DFT's curvature along a direction that the optimiser's model gave, so its size is a lower limit. Stiff vibrations are the harmonic ones above 1300 cm⁻¹, of the atoms around the reacting bonds alone. Bader's charges are left out where their basins were doubtful, and on a slab with covalent bonds between like atoms, where their signs can mislead. Löwdin's are on another scale, and are too positive by the electrons that their orbitals miss, as their mean shows. A slab's gap and edges are those of the whole thin slab at its k-points, surface states and underside included, so they aren't the material's own. Those points omit Γ, so they can overstate even the slab's gap, and serve only to compare states. Where a molecule has no bound empty level, its LUMO is a state of its box. The dipole is the whole cell's, and is positive where its positive end is on top.", "in_order": [{"state": "the surface before the step", "is": "a minimum", "bonded_neighbours_Å": {"Si11": "Si12 2.30, Si27 2.38, Si23 2.38", "Si12": "Si11 2.30, Si28 2.33, Si24 2.33"}, "loewdin_charges_e": {"Si11": -0.08, "Si12": 0.24, "mean of all atoms": 0.04}, "gap_eV": {"r²SCAN+rVV10": 1.18, "HSE06-D3(BJ)": 1.57}, "band_edges_from_the_vacuum_eV": {"r²SCAN+rVV10": {"highest_filled": -6.08, "lowest_empty": -4.9}, "HSE06-D3(BJ)": {"highest_filled": -6.34, "lowest_empty": -4.77}}, "dipole_e_Å": -1.12}, {"state": "the arriving gas", "is": "a molecule of PC₄H₁₁", "lengths_Å": {"P159–H173": 1.42}, "stiff_vibrations_per_cm": [2367, 2375], "bonded_neighbours_Å": {"P159": "H174 1.42, H173 1.42, C160 1.88", "H173": "P159 1.42"}, "loewdin_charges_e": {"P159": 0.2, "H173": 0.01, "mean of all atoms": 0.03}, "homo_lumo_gap_eV": {"r²SCAN+rVV10": 5.8, "HSE06-D3(BJ)": 6.06}}, {"state": "the adsorbed complex", "is": "a minimum off the path, the lowest that was found with the gas whole, which may lie at another site", "energy_eV": -2.06, "lengths_Å": {"P159–H173": 1.41, "P159–Si11": 2.32, "H163–Cl151": 2.71}, "stiff_vibrations_per_cm": [2452, 2471], "bonded_neighbours_Å": {"Si11": "P159 2.32, Si23 2.38, Si27 2.38, Si12 2.43", "Cl151": "Si7 2.08", "P159": "H174 1.41, H173 1.41, C160 1.85, Si11 2.32", "H163": "C161 1.09", "H173": "P159 1.41"}, "loewdin_charges_e": {"Si11": 0.09, "Cl151": -0.23, "P159": 0.6, "H163": 0.2, "H173": 0.06, "mean of all atoms": 0.04}, "gap_eV": {"r²SCAN+rVV10": 1.34, "HSE06-D3(BJ)": 1.75}, "dipole_e_Å": -0.31}, {"state": "the path's start", "is": "a minimum", "energy_eV": -1.76, "lengths_Å": {"P159–Si11": 2.34, "H173–Si12": 3.17, "P159–H173": 1.41}}, {"state": "the saddle", "is": "a saddle", "energy_eV": -1.17, "lengths_Å": {"P159–Si11": 2.31, "H173–Si12": 1.96, "P159–H173": 1.6}, "angles_deg": {"H173–P159–Si11": 84, "P159–H173–Si12": 117}, "imaginary_wavenumber_per_cm": 821, "stiff_vibrations_per_cm": [1432, 2415], "bonded_neighbours_Å": {"Si11": "P159 2.31, Si27 2.35, Si23 2.36, Si12 2.42", "Si12": "Si24 2.36, Si28 2.37, Si11 2.42", "P159": "H174 1.41, H173 1.60, C160 1.89, Si11 2.31", "H173": "P159 1.60"}, "loewdin_charges_e": {"Si11": 0.1, "Si12": -0.1, "P159": 0.4, "H173": 0.06, "mean of all atoms": 0.04}, "gap_eV": {"r²SCAN+rVV10": 1.34, "HSE06-D3(BJ)": 1.72}, "dipole_e_Å": -0.46}, {"state": "the path's end", "is": "a minimum", "energy_eV": -2.4, "lengths_Å": {"P159–Si11": 2.27, "H173–Si12": 1.49, "P159–H173": 3.06}, "stiff_vibrations_per_cm": [2185, 2354], "bonded_neighbours_Å": {"Si11": "P159 2.27, Si23 2.38, Si27 2.40, Si12 2.42", "Si12": "H173 1.49, Si24 2.34, Si28 2.34, Si11 2.42", "P159": "H174 1.42, C160 1.88, Si11 2.27", "H173": "Si12 1.49"}, "loewdin_charges_e": {"Si11": 0.1, "Si12": 0.17, "P159": 0.18, "H173": -0.03, "mean of all atoms": 0.04}, "gap_eV": {"r²SCAN+rVV10": 1.83, "HSE06-D3(BJ)": 2.3}, "dipole_e_Å": -0.77}]}, "structures": {"about": "Positions in Å of the reacting groups and the atoms that hold them, with the vacuum along +z. The slab is periodic in its plane, so two bonded atoms may be printed a cell apart. The minima and saddles are r²SCAN+rVV10's.", "the path's start": "Si11 8.66 7.69 14.95; Si12 11.07 7.69 15.26; Si23 7.81 5.78 13.82; Si24 11.42 5.86 13.78; Si27 7.81 9.60 13.82; Si28 11.42 9.51 13.78; P159 8.48 7.69 17.28; C160 7.13 7.69 18.55; C161 6.30 6.42 18.40; H162 5.45 6.48 19.09; H163 5.90 6.29 17.40; H164 6.89 5.54 18.66; C165 7.84 7.70 19.91; H166 7.08 7.70 20.69; H167 8.46 6.82 20.05; H168 8.46 8.59 20.04; C169 6.29 8.96 18.39; H170 6.87 9.85 18.65; H171 5.90 9.08 17.38; H172 5.44 8.90 19.07; H173 9.29 6.60 17.64; H174 9.29 8.78 17.64", "the saddle": "Si11 8.52 7.69 14.96; Si12 10.93 7.68 15.15; Si23 7.78 5.77 13.82; Si24 11.42 5.82 13.78; Si27 7.79 9.61 13.81; Si28 11.43 9.55 13.79; P159 8.73 7.73 17.27; C160 7.47 7.69 18.67; C161 6.66 6.40 18.63; H162 5.90 6.43 19.41; H163 6.15 6.26 17.67; H164 7.29 5.53 18.81; C165 8.30 7.75 19.96; H166 7.62 7.77 20.81; H167 8.95 6.88 20.06; H168 8.91 8.66 20.00; C169 6.57 8.91 18.56; H170 7.13 9.83 18.75; H171 6.09 9.00 17.59; H172 5.78 8.84 19.31; H173 10.25 7.33 16.96; H174 9.14 9.09 17.36", "the path's end": "Si11 8.47 7.67 15.15; Si12 10.88 7.69 14.97; Si23 7.80 5.79 13.85; Si24 11.44 5.77 13.75; Si27 7.78 9.58 13.87; Si28 11.44 9.60 13.74; P159 8.65 7.30 17.38; C160 7.13 7.57 18.45; C161 6.22 6.35 18.32; H162 5.32 6.50 18.93; H163 5.89 6.19 17.29; H164 6.72 5.45 18.67; C165 7.68 7.64 19.88; H166 6.84 7.74 20.58; H167 8.23 6.73 20.14; H168 8.34 8.50 20.01; C169 6.39 8.87 18.13; H170 7.03 9.73 18.33; H171 6.07 8.92 17.09; H172 5.50 8.96 18.76; H173 11.49 7.70 16.32; H174 9.28 8.56 17.60"}, "run_times": ["relaxations with the learned potential PET-MAD and D3(BJ) (158 atoms): 107 s on 8 vCPUs (AMD EPYC).", "search for the step's paths with the learned potential PET-MAD and D3(BJ) (174 atoms): 3,811 s on 16 vCPUs (Intel Xeon).", "r²SCAN+rVV10 relaxation in our DFT code, with the learned potential PET-MAD choosing the steps, 7 runs (158 to 174 atoms): 62 to 200 s each on 16 vCPUs (AMD EPYC, AMD EPYC 9755, Intel Xeon Platinum 8375C).", "r²SCAN+rVV10 single point in our DFT code, with a search for lower electronic states, 10 runs (158 to 174 atoms): 119 to 263 s each on 16 vCPUs (AMD EPYC, AMD EPYC 9755, Intel Xeon).", "r²SCAN+rVV10 relaxation of a molecule in our DFT code, with the learned potential PET-MAD choosing the steps (16 atoms): 19 s on 8 vCPUs (AMD EPYC).", "r²SCAN+rVV10 single point of a molecule in our DFT code, with a search for lower electronic states (16 atoms): 26 s on 8 vCPUs (AMD EPYC).", "r²SCAN+rVV10 search for saddles and their ends in our DFT code, with the learned potential PET-MAD choosing the steps (174 atoms): 1,855 s on 16 vCPUs (Intel Xeon 6975P-C).", "search for the lowest product with the learned potential PET-MAD and D3(BJ) (174 atoms): 711 s on 16 vCPUs (AMD EPYC).", "rev-vdW-DF2 single point in our DFT code, with a search for lower electronic states, 2 runs (158 to 174 atoms): 73 to 225 s each on 16 vCPUs (AMD EPYC, AMD EPYC 9755).", "RPBE single point in our DFT code, with a search for lower electronic states, 2 runs (158 to 174 atoms): 59 to 146 s each on 16 vCPUs (AMD EPYC, AMD EPYC 9755).", "HSE06-D3(BJ) single point in our DFT code, with a search for lower electronic states (174 atoms): 27 s on one H100.", "ωB97M-V single point in our DFT code, with a search for lower electronic states (174 atoms): 80 s on one H100.", "rev-vdW-DF2 single point of a molecule in our DFT code, with a search for lower electronic states (16 atoms): 16 s on 8 vCPUs (AMD EPYC).", "RPBE single point of a molecule in our DFT code, with a search for lower electronic states (16 atoms): 11 s on 8 vCPUs (AMD EPYC).", "HSE06-D3(BJ) single point of a molecule in our DFT code, with a search for lower electronic states (16 atoms): 23 s on 8 vCPUs (AMD EPYC).", "HSE06-D3(BJ) single point in our DFT code, with a search for lower electronic states (158 atoms): 27 s on one H200.", "rev-vdW-DF2 single points on 3 structures in our DFT code, with a search for lower electronic states (174 atoms): 443 s on 16 vCPUs (Intel Xeon).", "RPBE single points on 3 structures in our DFT code, with a search for lower electronic states (174 atoms): 334 s on 16 vCPUs (AMD EPYC).", "HSE06-D3(BJ) single points on 3 structures in our DFT code, with a search for lower electronic states (174 atoms): 2,506 s on 16 vCPUs (AMD EPYC).", "r²SCAN+rVV10 force constants by finite differences in our DFT code, 4 runs (158 to 174 atoms): 429 to 2,581 s each on 16 vCPUs (AMD EPYC, Intel Xeon).", "r²SCAN+rVV10 force constants by finite differences in our DFT code (16 atoms): 73 s on 8 vCPUs (AMD EPYC).", "single points of a molecule or a capped cluster in HSE06-D3(BJ), ωB97M-V, r²SCAN+rVV10, in a triple-zeta basis, in our DFT code, 5 runs (16 to 37 atoms): 13 to 115 s each on 8 vCPUs (AMD EPYC, Intel Xeon)."]}